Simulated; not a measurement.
{"formula": "Na2S2O7", "space_group": "P-1", "property": "surface energy and band edges", "of": {"face": "(1 0 0)", "termination": "half a plane of O, with half a plane of O at 1.00 Å and O at 1.22 Å beneath it as cut"}, "method": {"name": "r²SCAN on a slab, with HSE06 for the band edges that are marked so", "program": "dft", "known_error": "In our tests on ten faces, ionisation energies were on average 0.4 eV off in HSE06 and 0.8 in r²SCAN, and up to 1.1 and 1.7 too low (MgO), and seven faces' affinities 0.3 and 0.4 eV off on average, and up to 0.9 and 1.2; the surface energy is untested."}, "notes": ["The band edges are the crystal's own, and leave out the face's states in the gap.", "The cut isn't flat, but goes round some atoms.", "The cut breaks 17.2 Na–O (2.37 to 2.93 Å) bonds per nm², for the two new faces together.", "The slab is bare and stoichiometric. A learned potential (PET-OMat) chose its cut and starting positions, from which r²SCAN relaxed it, with its middle held. A reconstruction may have been missed.", "The remaining notes are on the crystal's structure and ground state.", "The gap in r²SCAN is typically 20 to 30% too narrow, by our tests."], "caution": "Some of these results are doubtful; see the notes after them.", "values": {"surface_energy_J_per_m2": 0.28, "ionisation_energy_eV": 8.73, "electron_affinity_eV": 2.58, "ionisation_energy_hse06_eV": 9.64, "electron_affinity_hse06_eV": 2.26, "gap_at_face_eV": 5.8, "filled_surface_states_above_valence_top_eV": 0.35, "tensile_surface_stress_averaged_over_directions_N_per_m": 0.7, "outer_atoms_move_out_from_slab_middle_A": {"O": 0.06}}, "structure": {"cell": {"a": 6.751, "b": 6.818, "c": 6.861, "alpha": 83.57, "beta": 62.97, "gamma": 83.66}, "sites": [["Na", "2i", 0.1184, 0.1655, 0.255], ["Na", "2i", 0.2712, 0.3616, 0.6749], ["S", "2i", 0.2336, 0.6596, 0.2501], ["S", "2i", 0.3581, 0.8587, 0.8134], ["O", "2i", 0.0845, 0.8291, 0.35], ["O", "2i", 0.1161, 0.5101, 0.2172], ["O", "2i", 0.2061, 0.74, 0.7912], ["O", "2i", 0.2645, 0.0526, 0.8917], ["O", "2i", 0.3777, 0.5842, 0.3492], ["O", "2i", 0.4159, 0.739, 0.0096], ["O", "2i", 0.4183, 0.1437, 0.3639]], "relaxed_in": "r²SCAN", "starting_structure": "a measured one from the Crystallography Open Database", "slab": {"atoms": 66, "thickness_A": 18.0, "surface_cell": {"a": 6.82, "b": 6.86, "gamma": 83.6}}}, "ground_state": {"method": "r²SCAN", "program": "dft", "energy_above_hull_meV_per_atom": 0, "magnetic_order": "none"}, "notes_on_the_results": {"notes": ["The gap is wider than any in our tests, so the band edges may be off by more than in those.", "Another cut of this face gives 0.3 J/m²."]}, "run_times": {"this_property": ["The learned potential PET-OMat, first guess at the structure, which DFT may not use (22 atoms): 19 s on 4 vCPUs (AMD EPYC).", "The learned potential PET-OMat, screening and relaxations of candidate slabs, 3 runs (at most 128 atoms): from 2.6 min (1 face) to 13 min (14 faces) on 16 vCPUs, summing to 19 min.", "r²SCAN relaxation in a fixed cell, 7 runs (9 k-points, cell with vacuum): from 17 s (44 atoms, 6 steps) to 39 s (66 atoms, 9 steps) on 16 vCPUs, summing to 3.4 min.", "r²SCAN relaxation in a fixed cell (44 atoms, 9 k-points, cell with vacuum, 6 steps): 97 s on 4 vCPUs (Intel Xeon 6975P-C).", "r²SCAN single point, 7 runs (9 k-points, cell with vacuum): from 11 s (44 atoms) to 17 s (66 atoms) on 16 vCPUs (AMD EPYC), summing to 96 s.", "r²SCAN single point, 8 runs: from 8 s (22 atoms, 36 k-points) to 54 s (44 atoms, 4 k-points, cell with vacuum) on 4 vCPUs, summing to 3.7 min.", "r²SCAN single point with band energies, 4 runs (66 atoms, 9 k-points, bands at 20 k-points, cell with vacuum): 37 to 49 s each on 16 vCPUs, summing to 2.9 min.", "r²SCAN single point with band energies (22 atoms, 3×3×3 k-mesh, bands at 1 k-point): 25 s on 4 vCPUs (Intel Xeon).", "HSE06 single point with band energies (22 atoms, 3×3×3 k-mesh, bands at 1 k-point): 13 s on 16 vCPUs (AMD EPYC).", "HSE06 single point, 4 runs (44 atoms, 4 k-points, cell with vacuum): 23 to 29 s each on 16 vCPUs (AMD EPYC), summing to 1.7 min.", "Together these used 8.1 vCPU-hours.", "These runs were for 4 cuts of its faces together."]}}